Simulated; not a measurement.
{"formula": "Cu3ZrSe4", "space_group": "Amm2", "property": "electric field gradients and quadrupole couplings", "method": {"name": "r²SCAN", "program": "dft", "known_error": "In our tests on 74 crystals, 83 quadrupole couplings of various elements lay typically 10% from the measured ones, and within 25% four times in five, though small ones can be far off."}, "notes": ["The gradients are for atoms at rest. Vzz is the tensor's principal value of largest size. A coupling is the size of eQVzz/h, for the isotope's tabulated quadrupole moment Q (Stone, IAEA, INDC(NDS)-0833, 2021). A site's number counts its element's sites in the structure's order."], "caution": "Some of these results are doubtful; see the notes after them.", "structure": {"cell": {"a": 3.927, "b": 8.828, "c": 9.599}, "sites": [["Cu", "2a", 0, 0, 0], ["Cu", "4e", 0.5, 0.2161, 0.2985], ["Zr", "2a", 0, 0, 0.6564], ["Se", "2b", 0.5, 0, 0.4603], ["Se", "2b", 0.5, 0, 0.8641], ["Se", "4d", 0, 0.2028, 0.1614]], "relaxed_in": "r²SCAN", "starting_structure": "a calculated one from the Alexandria database"}, "values": {"sites": {"Cu1": {"Vzz_1e21_V_per_m2": 2.26, "asymmetry": 0.98, "isotope": "63Cu", "quadrupole_coupling_size_MHz": 12.0, "highest_NQR_line_MHz": 6.91}, "Cu2": {"Vzz_1e21_V_per_m2": 2.94, "asymmetry": 0.03, "Vzz_axis": "at 69° to its shortest bond (to Se)", "isotope": "63Cu", "quadrupole_coupling_size_MHz": 15.7, "highest_NQR_line_MHz": 7.83}, "Zr": {"Vzz_1e21_V_per_m2": -8.69, "asymmetry": 0.06, "isotope": "91Zr", "quadrupole_coupling_size_MHz": 37.0, "highest_NQR_line_MHz": 11.1}, "Se1": {"Vzz_1e21_V_per_m2": -4.69, "asymmetry": 0.6}, "Se2": {"Vzz_1e21_V_per_m2": -4.04, "asymmetry": 0.41}, "Se3": {"Vzz_1e21_V_per_m2": -9.96, "asymmetry": 0.19}}}, "ground_state": {"method": "r²SCAN", "program": "dft", "energy_above_hull_meV_per_atom": 80, "magnetic_order": "none"}, "notes_on_the_results": {"notes": ["By Löwdin's projections, Cu1's d orbitals hold 9.74 electrons, and dxy + dx²−y² − (dxz + dyz)/2 − dz² is +0.03, with z along the axis of Vzz; Cu2's d orbitals hold 9.73 electrons, and dxy + dx²−y² − (dxz + dyz)/2 − dz² is −0.02, with z along the axis of Vzz. These counts move charge from anions to cations, so they compare only between sites with like neighbours, and to about 0.03 electron. A positive imbalance makes Vzz more positive, but uneven p orbitals, which aren't counted, often outweigh it.", "At Zr, Se1, Se2 and Se3, a coarser mesh of k-points may change the gradient by up to a quarter, or by 0.04 × 10²¹ V/m² where it is small.", "Where the asymmetry is near 1, Vzz's sign and axis say little."]}, "run_times": {"this_property": ["r²SCAN single point with electric field gradients, 2 runs (8 atoms): 11 s (1,200 k-points) and 34 s (2,400 k-points) on 16 vCPUs.", "r²SCAN single point (8 atoms, 576 k-points): 60 s on 4 vCPUs (Intel Xeon).", "Together these used 16 vCPU-minutes."]}}